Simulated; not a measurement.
{"formula": "CaMoO3", "space_group": "P2_1/c", "property": "band gap", "method": {"name": "HSE06, without phonons or spin–orbit coupling", "program": "dft", "known_error": "In our one test on a magnet of a 4d or 5d metal HSE06's gap was about 2 eV wider than the measured one, and in 44 magnetic insulators of 3d metals it missed by 0.7 eV on average."}, "notes": ["An atomic sphere holds only a third to three quarters of a 4d or 5d ion's spin.", "Coordinates of k are in the reciprocal axes of the conventional cell.", "The remaining notes are on the crystal's structure and ground state.", "The gap in r²SCAN+U may be too narrow, but a U on Mo or W can also open a gap in a crystal that is really a metal.", "r²SCAN+U can choose the wrong magnetic order, or give one to a crystal that really has none.", "With a U, an order of the d orbitals can distort a crystal far more than it really does."], "caution": "Some of these results are doubtful; see the notes after them.", "structure": {"cell": {"a": 7.711, "b": 5.466, "c": 5.692, "beta": 90.03}, "sites": [["Ca", "4e", 0.2498, 0.0164, 0.4458], ["Mo", "2a", 0, 0, 0], ["Mo", "2b", 0.5, 0, 0], ["O", "4e", 0.0518, 0.1933, 0.7089], ["O", "4e", 0.2497, 0.5951, 0.5308], ["O", "4e", 0.4514, 0.2037, 0.6957]], "relaxed_in": "r²SCAN+U (U = 2.7 eV on Mo)", "starting_structure": "a measured one from the Crystallography Open Database"}, "values": {"band_gap_eV": 1.38, "gap_type": "direct", "valence_top_at": "zone-boundary point k = (0, 0.5, 0.5)", "conduction_bottom_at": "zone-boundary point k = (0, 0.5, 0.5)", "least_direct_gap_eV": 1.38, "sizes_of_the_largest_moments_within_atomic_spheres_μB": {"Mo": 1.01}}, "ground_state": {"method": "r²SCAN+U", "program": "dft", "energy_above_hull_meV_per_atom": 0, "band_gap_eV": 1.18, "magnetic_order": "antiferromagnetic"}, "notes_on_the_results": {"notes": ["The valence bands are as high at the zone-boundary point k = (0.5, 0.5, −0.5), to within 0.01 eV.", "The conduction bands are as low at Γ, to within 0.01 eV.", "HSE06 can hold up moments and open a false gap in a compound of a 4d or 5d metal that is really a metal, as many ruthenates and molybdates are.", "The remaining notes are on the crystal's structure and ground state.", "The crystal's structure is within 0.1 Å of space group Pnma.", "The crystal's relaxation began in space group Pnma with 20 atoms in the primitive cell, and didn't keep that symmetry."]}, "run_times": {"this_property": ["HSE06 single point with band energies, 2 runs (20 atoms, 36 k-points, bands at 4 k-points, spin-polarised): 4.8 to 6.7 min each on 16 vCPUs (AMD EPYC).", "PBEsol+U single point, 2 runs (20 atoms, 12 k-points, spin-polarised): 9 to 11 s each on 4 vCPUs (AMD EPYC).", "PBEsol+U search for the lowest filling of the orbitals (20 atoms, 12 k-points, spin-polarised, light settings): 2.6 min on 4 vCPUs (Intel Xeon).", "Together these used 3.3 vCPU-hours."]}}